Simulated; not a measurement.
{"formula": "TlPuTeO6", "space_group": "Ima2", "property": "Bader charges", "method": {"name": "r²SCAN+U (U = 1 eV on Pu), with Bader's analysis of the density", "program": "our DFT code", "known_error": "In our tests on over 100 crystals, our DFT code's and VASP's mean charges of an element differed by 0.01 e in the median, and by about 0.3 e at most, in perchlorates, where our DFT code's match a calculation with all the electrons."}, "notes": ["Sites are numbered by element in the order of the structure's list, and are given only where an element's atoms differ by 0.05 e or more.", "A Bader charge is not an oxidation state: in a salt it's usually smaller, and in an alloy it also counts how the atoms share the space.", "Our own script averages the atoms' charges, and gives any maximum of the density on a bond between two like atoms of a non-metal or metalloid to those atoms.", "The values leave out spin–orbit coupling.", "The remaining notes are on the crystal's structure and ground state.", "An order of f orbitals can distort a crystal far more here than it really does.", "r²SCAN+U can choose the wrong magnetic order, or give one to a crystal that really has none."], "caution": "The crystal's structure or ground state is in some doubt; see the notes after the results.", "values": {"mean_charges_e": {"Tl": 0.85, "Pu": 2.71, "Te": 3.48, "O": -1.17}, "charges_of_unlike_sites_e": {"O1": -1.25, "O2": -1.05, "O3": -1.18, "O4": -1.19}, "mean_basin_volumes_Å3": {"Tl": 35.0, "Pu": 14.7, "Te": 8.5, "O": 15.5}}, "structure": {"cell": {"a": 7.384, "b": 10.763, "c": 7.777}, "sites": [["Tl", "4b", 0.25, 0.1581, 0], ["Pu", "4b", 0.25, 0.7477, 0.1429], ["Te", "4a", 0, 0, 0.3909], ["O", "4b", 0.25, 0.06, 0.3827], ["O", "4b", 0.25, 0.683, 0.394], ["O", "8c", 0.0429, 0.6209, 0.0641], ["O", "8c", 0.0444, 0.6187, 0.7117]], "relaxed_in": "r²SCAN+U (U = 1 eV on Pu)", "starting_structure": "a calculated one from the Alexandria database"}, "ground_state": {"method": "r²SCAN+U", "program": "our DFT code", "energy_above_hull_meV_per_atom": 96, "magnetic_order": "antiferromagnetic"}, "notes_on_the_results": {"notes": ["The basins leave out 2% of the cell, where the density is under 0.001 electrons per bohr³.", "The remaining notes are on the crystal's structure and ground state.", "The crystal's relaxation began in space group Imma with 18 atoms in the primitive cell, and didn't keep that symmetry.", "The ground state's moments on plutonium are the spins alone, without the orbital moments that spin–orbit coupling brings. The real moments on plutonium, and their order, may be quite different, or they may vanish.", "The pattern of the opposed spins is in doubt, since the order that was lowest in rougher runs seems to lack a change of structure by which the ground state gained."]}, "run_times": {"this_property": ["Our DFT code, r²SCAN+U single point with Bader charges (36 atoms, 120 k-points, spin-polarised): 8.8 min on 16 vCPUs (Intel Xeon)."]}}